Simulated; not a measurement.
{"formula": "LaSc2Pd4Al", "space_group": "R-3m", "property": "Bader charges", "method": {"name": "r²SCAN, with Bader's analysis of the density", "program": "our DFT code", "known_error": "In our tests on over 100 crystals, our DFT code's and VASP's mean charges of an element differed by 0.01 e in the median, and by about 0.3 e at most, in perchlorates, where our DFT code's match a calculation with all the electrons."}, "notes": ["Sites are numbered by element in the order of the structure's list, and are given only where an element's atoms differ by 0.05 e or more.", "A Bader charge is not an oxidation state: in a salt it's usually smaller, and in an alloy it also counts how the atoms share the space.", "Our own script averages the atoms' charges, and gives any maximum of the density on a bond between two like atoms of a non-metal or metalloid to those atoms.", "Electrons between the atoms, as in an electride, count as an atom's unless the density has a maximum there."], "values": {"mean_charges_e": {"La": 1.49, "Sc": 1.57, "Pd": -1.52, "Al": 1.44}, "charges_of_unlike_sites_e": {"Pd1": -1.33, "Pd2": -1.71}, "mean_basin_volumes_Å3": {"La": 23.3, "Sc": 11.1, "Pd": 25.3, "Al": 8.8}}, "structure": {"cell": {"a": 4.542, "c": 26.075}, "sites": [["La", "3a", 0, 0, 0], ["Sc", "6c", 0, 0, 0.2361], ["Pd", "6c", 0, 0, 0.1338], ["Pd", "6c", 0, 0, 0.4024], ["Al", "3b", 0, 0, 0.5]], "relaxed_in": "r²SCAN", "starting_structure": "a calculated one from the Alexandria database"}, "ground_state": {"method": "r²SCAN", "program": "our DFT code", "energy_above_hull_meV_per_atom": 56, "magnetic_order": "none"}, "run_times": {"this_property": ["Our DFT code, r²SCAN single point with Bader charges (8 atoms, 722 k-points): 26 s on 4 vCPUs (AMD EPYC)."]}}